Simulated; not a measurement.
{"formula": "BaAl4O7", "space_group": "Pnma", "property": "point defect", "of": {"defect": "interstitial O"}, "method": {"name": "DD-RSH-CAM supercell at one k-point, with the atoms held where r²SCAN left them after a search in PBEsol, and corrected for its size", "program": "VASP 6.6.1, with our DFT code for the band gap and the permittivities, and pydefect 0.10.1 for the correction", "known_error": "This sort of defect wasn't checked systematically, but donors' levels deeper than 0.1 eV were 0.4 eV from measured ones on average, and anion vacancies' 0.2 eV."}, "notes": ["Charges from +2 to −2 were calculated, in a supercell of 96 atoms whose images lie 9.8 Å apart. There, at one mean-value k-point, away from Γ, VASP relaxed 16 defect structures with PBEsol, and then, with r²SCAN, the best at each charge that the defect held. A relaxation stops, often at its first step in the second functional, once it is predicted to gain under 4 meV more in the first or 8 meV in the second, and that gain is counted. One that runs out of steps may have up to 50 meV left. The size correction (after Kumagai and Oba) uses a static permittivity of 8.6 to 16.8 by axis.", "Each charge's spin was chosen at a k-point that splits degenerate levels, and in PBEsol unless another came close there, so a higher one may be the true one. Only its likeliest places were calculated, so a lower one may have been missed. Only the nearest neighbours are listed, so longer bonds may be left out.", "The remaining notes are on the crystal's structure and ground state.", "The gap in r²SCAN is typically 20 to 30% too narrow, by our tests."], "caution": "Some of these results are doubtful; see the notes after them.", "values": {"host_band_gap_eV": 8.36, "stable_charges": null, "transition_levels": [{"charges": "+2/+1", "above_valence_band_eV": null, "below_conduction_band_eV": null}, {"charges": "+1/0", "above_valence_band_eV": 2.65, "below_conduction_band_eV": 5.7}, {"charges": "0/-2", "above_valence_band_eV": 4.41, "below_conduction_band_eV": 3.94}]}, "structure": {"cell": {"a": 10.264, "b": 12.891, "c": 4.898}, "sites": [["Ba", "4c", 0.1664, 0.25, 0.2266], ["Al", "8d", 0.0922, 0.6319, 0.2937], ["Al", "8d", 0.1569, 0.0016, 0.7997], ["O", "4c", 0.3384, 0.25, 0.7082], ["O", "8d", 0.0693, 0.1162, 0.8024], ["O", "8d", 0.1097, 0.6134, 0.6454], ["O", "8d", 0.1899, 0.5312, 0.1453]], "relaxed_in": "r²SCAN", "starting_structure": "a calculated one from the Materials Project"}, "ground_state": {"method": "r²SCAN", "program": "our DFT code", "energy_above_hull_meV_per_atom": 40, "magnetic_order": "none"}, "notes_on_the_results": {"notes": ["VASP then ran DD-RSH-CAM on five of the defect's structures and on the perfect cell, with the atoms held. Those are the states that were stable in r²SCAN or might become so, and the hybrid hasn't tested any other charge. The valence-band top is the perfect cell's highest level, moved by r²SCAN's step from its k-point to the true top, and the gap of 8.4 eV is DD-RSH-CAM's by our DFT code. DD-RSH-CAM's share of exact exchange falls from 100% at short range to 36% at long range, which is the inverse of the crystal's electronic permittivity, and is half way between at 0.4 Å.", "The study in r²SCAN has these doubts. At a charge of +2, but for the move of the valence-band top to HSE06's, holes are bound hardly more deeply than in the perfect crystal, if at all, and may lie on the host. So that charge isn't counted. Whether a charge more positive than +1 is stable isn't known, since that turns on an energy that this method can't give. The hybrid ran only on its structures, so a level beside a charge of +2 isn't settled here either.", "As the Fermi level rises through the gap, the defect's charge seems to go from +2 to +1, then 0, then −2. (+2/+1) isn't settled, and came out 0.20 eV above the valence-band top and 8.16 eV below the conduction-band bottom. (+1/0) lies 2.65 eV above the valence-band top and 5.70 eV below the conduction-band bottom. (0/−2) lies 4.41 eV above the valence-band top and 3.94 eV below the conduction-band bottom. It takes more than one electron at once (negative U), and there the charge −1 lies 0.11 eV higher.", "Counting from the valence-band top, the study from r²SCAN's energies, in HSE06's gap of 6.0 eV, has (+2/+1) at 0.14 eV; (+1/0) at 1.20 eV; (0/−1) at 2.60 eV; (−1/−2) at 2.73 eV. That puts (+2/+1) 5.89 eV, (+1/0) 4.83 eV, (0/−1) 3.43 eV and (−1/−2) 3.30 eV below HSE06's conduction-band bottom. Not all of that study's levels are settled.", "At a charge of −2, it has 3 Al at 1.84 to 1.93 Å. At a charge of 0, it has 1 O at 1.51 Å and 1 Al at 1.77 Å. At a charge of +1, with one unpaired electron and 91% of the atoms' spin on two O, it has 1 O at 1.38 Å. At a charge of +2, it has 1 O at 1.47 Å.", "At a charge of +1, DD-RSH-CAM leaves a force of 3.6 eV/Å, net of any in the perfect cell, on an atom, so that state might gain up to some tenths of an eV by relaxing.", "That near the valence-band top, and at so high a charge, (+2/+1) may not lie in the gap at all, given the error of the correction for the cell's size.", "In the study in r²SCAN, the last hole at a charge of +1 is bound hardly more deeply, if at all, than one that traps itself in the perfect crystal, which gains 1.15 eV with its self-interaction avoided. So it may belong or pass to the host, and that charge may not be stable. In our tests on nine oxides of Zn, Cd or main-group metals, DD-RSH-CAM's gap was always wider than the measured one, by 0.7 eV on average. So this gap may be too wide, and levels may lie nearer one edge or both than is given.", "The remaining notes are on the crystal's structure and ground state.", "The crystal's relaxation began in space group Pmc2_1 with 48 atoms in the primitive cell, and ended within 0.03 Å of the higher symmetry of space group Pnma.", "Another structure of this formula, one built by analogy with a form of SrAl₄O₇, in space group C2/c, lies 24 meV per atom below the crystal."]}, "run_times": {"this_property": ["Our DFT code, r²SCAN DFPT permittivity and Born charges with their ground state (48 atoms, 16 k-points, further k-points of its own for the field's response): 36 s on 16 vCPUs (AMD EPYC).", "Our DFT code, RPA@r²SCAN dielectric matrix at one q-point with its ground state (48 atoms, 2 k-points, 2,704 empty bands, 100 eV screening cutoff): 3.2 min on 16 vCPUs (AMD EPYC).", "Our DFT code, DD-RSH-CAM single point (48 atoms, 8 k-points): 2.0 min on 32 vCPUs (AMD EPYC).", "Our DFT code, DD-RSH-CAM's screened stand-in single point with band energies (48 atoms, 8 k-points, bands at 1 k-point): 2.4 min on 32 vCPUs (AMD EPYC).", "Our DFT code, r²SCAN single point (48 atoms, 16 k-points): 42 s on 4 vCPUs (Intel Xeon).", "Our DFT code, r²SCAN single point (48 atoms, 72 k-points): 41 s on 16 vCPUs (Intel Xeon).", "Our DFT code, HSE06 single point with band energies (48 atoms, 8 k-points, bands at 1 k-point): 91 s on 32 vCPUs (AMD EPYC).", "Our DFT code, r²SCAN single point with band energies (48 atoms, 32 k-points, bands at 4 k-points): 15 s on 16 vCPUs (AMD EPYC).", "Our DFT code, r²SCAN DFPT Γ-point phonons, permittivity and Born charges with their ground state (48 atoms, 16 k-points, further k-points of its own for the field's response): 4.8 min on 16 vCPUs (Intel Xeon).", "pydefect, finite-size charge corrections, 19 runs: 2 to 3 s each on 4 vCPUs, summing to 47 s.", "Its runs, timed or not, include those on the perfect crystal, and the semilocal search for the defect's structures."]}}